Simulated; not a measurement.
{"formula": "BaZrSeS2", "space_group": "P4/mmm", "property": "relaxed structure and formation energy", "method": {"name": "r²SCAN+rVV10", "program": "dft"}, "notes": ["A learned potential took the relaxation's first steps, and DFT finished it. No distortion of lower symmetry was looked for, except any that an order of spins or orbitals brings, so the crystal may be unstable against one.", "The hull is built from a list of measured and predicted phases of these elements, in the same method. Most of those were relaxed by a learned potential and then loosely by DFT, which in a few left the potential's cell as it was.", "In our tests the cohesive energies of 22 transition metals missed by 0.4 eV per atom on average, and a compound carries its elements' errors in proportion.", "The formation energy is relative to bcc Ba, ω-Zr (lower in r²SCAN+rVV10 than its usual form), trigonal Se and orthorhombic S₈.", "Our list of phases has no other structure of this formula, so none was compared."], "caution": "Some of these results are doubtful; see the notes after them.", "values": {"formation_energy_eV_per_atom": -2.037, "energy_above_hull_meV_per_atom": 59, "cohesive_energy_eV_per_atom": 5.45, "band_gap_eV": 0.61, "gap_is_direct": false, "least_direct_gap_eV": 0.97, "density_g_per_cm3": 4.68, "volume_Å3_per_atom": 26.38, "magnetic_order": "none", "dimensions_of_bonding": 3, "is_polar": false, "nearest_neighbours_Å": {"Zr–S": 2.5, "Zr–Se": 2.64, "Ba–Se": 3.54}, "neighbours": {"Ba": "4 Se at 3.54 Å and 8 S at 3.63 Å [BaSe₄S₈ cuboctahedron]", "Zr": "4 S at 2.50 Å and 2 Se at 2.64 Å [ZrS₄Se₂ octahedron]", "Se": "2 Zr at 2.64 Å (180° apart) and 4 Ba at 3.54 Å", "S": "2 Zr at 2.50 Å (180° apart) and 4 Ba at 3.63 Å"}, "lowest_mixture_of_other_formulas": [{"formula": "BaZrS3", "space_group": "Pnma", "share_of_atoms": 0.667, "formation_energy_eV_per_atom": -2.162, "structure_is_from": "the Materials Project"}, {"formula": "BaZrSe3", "space_group": "Pnma", "share_of_atoms": 0.333, "formation_energy_eV_per_atom": -1.963, "structure_is_from": "the Materials Project"}], "energy_above_that_mixture_meV_per_atom": 59}, "structure": {"cell": {"a": 5.002, "c": 5.273}, "sites": [["Ba", "1a", 0, 0, 0], ["Zr", "1d", 0.5, 0.5, 0.5], ["Se", "1c", 0.5, 0.5, 0], ["S", "2e", 0, 0.5, 0.5]], "relaxed_in": "r²SCAN+rVV10", "before_relaxation": {"source": "a calculated one from the Alexandria database", "space_group": "P4/mmm", "cell": {"a": 5.044, "c": 5.335}, "sites": [["Ba", "1a", 0, 0, 0], ["Zr", "1d", 0.5, 0.5, 0.5], ["Se", "1c", 0.5, 0.5, 0], ["S", "2e", 0, 0.5, 0.5]]}}, "notes_on_the_results": {"notes": ["With a gap as narrow as this crystal's, r²SCAN+rVV10 can put the wrong valley lowest, as it does in Ge.", "Through its 4 Se and 8 S, Ba shares faces with 6 Ba and 8 Zr, and corners with 12 Ba. Through its 2 Se and 4 S, Zr shares faces with 8 Ba, and corners with 6 Zr (Zr–S/Se–Zr 180°).", "No moments survive from a start with parallel spins.", "The band gap is indirect, from A to Γ. The least direct gap lies at Γ.", "At its size, the gap in r²SCAN+rVV10 is typically 20 to 40% too narrow, by our tests, and can be under half the real one."], "on_the_method": {"known_error": "On compounds with a large volume per atom in our tests, it missed measured formation enthalpies by 0.06 eV per atom and volumes by 1.7% on average. Its competing phases and elements may have used any of our builds. Put on one zero, their energies agreed within 0.13 meV per atom in nine of ten, but about one magnetic run in fifty ended in another state."}}, "run_times": {"relaxation_and_ground_state": ["The learned potential PET-MAD, first guess at the structure, which DFT may not use (5 atoms): 11 s on 4 vCPUs (AMD EPYC).", "r²SCAN+rVV10 single point, 2 runs (5 atoms): 7 s (5×5×5 k-mesh, spin-polarised) and 8 s (288 k-points) on 4 vCPUs (AMD EPYC).", "r²SCAN+rVV10 relaxation (5 atoms, 128 k-points, 4 steps): 10 s on 4 vCPUs (AMD EPYC).", "r²SCAN+rVV10 single point with band energies, 2 runs (5 atoms, 180 k-points): 8 s (bands at 26 k-points) and 9 s (bands at 108 k-points) on 4 vCPUs (AMD EPYC).", "Together these used 3.5 vCPU-minutes."]}}